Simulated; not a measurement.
{"formula": "YNiAuSi2", "space_group": "I-4m2", "property": "electric field gradients and quadrupole couplings", "method": {"name": "r²SCAN", "program": "our DFT code", "known_error": "These runs use's own PAW data, which differ from the ground state's."}, "notes": ["The gradients are for atoms at rest. Vzz is the tensor's principal value of largest size. A coupling is the size of eQVzz/h, for the isotope's tabulated quadrupole moment Q (Stone, IAEA, INDC(NDS)-0833, 2021).", "Spin–orbit coupling is left out, which can move the gradients at and beside Au. In our tests it moved some heavy elements' by next to nothing, and Bi's in Bi₂Se₃ by over half."], "caution": "Some of these results are doubtful; see the notes after them.", "structure": {"cell": {"a": 4.064, "c": 9.997}, "sites": [["Y", "2a", 0, 0, 0], ["Ni", "2c", 0, 0.5, 0.25], ["Au", "2d", 0, 0.5, 0.75], ["Si", "4e", 0, 0, 0.3837]], "relaxed_in": "r²SCAN", "starting_structure": "a calculated one from the Open Quantum Materials Database"}, "values": {"sites": {"Y": {"Vzz_1e21_V_per_m2": 0.55, "asymmetry": 0.0}, "Ni": {"Vzz_1e21_V_per_m2": 0.12, "asymmetry": 0.0, "isotope": "61Ni", "quadrupole_coupling_size_MHz": 0.457, "highest_NQR_line_MHz": 0.228}, "Au": {"Vzz_1e21_V_per_m2": -2.75, "asymmetry": 0.0, "Vzz_axis": "along c", "isotope": "197Au", "quadrupole_coupling_size_MHz": 36.4, "highest_NQR_line_MHz": 18.2}, "Si": {"Vzz_1e21_V_per_m2": -0.94, "asymmetry": 0.02}}}, "ground_state": {"method": "r²SCAN", "program": "our DFT code", "energy_above_hull_meV_per_atom": 49, "magnetic_order": "none"}, "notes_on_the_results": {"notes": ["By Löwdin's projections in our DFT code, Au's d orbitals hold 9.52 electrons, and dxy + dx²−y² − (dxz + dyz)/2 − dz² is +0.02, with z along the axis of Vzz. These counts move charge from anions to cations, so they compare only between sites with like neighbours, and to about 0.03 electron. A positive imbalance makes Vzz more positive, but uneven p orbitals, which aren't counted, often outweigh it.", "The gradient at Au is less sure than the known error says. Those of linear gold(I) were 11 to 38% too small, and those of square-planar gold(III) up to 1.9 mm/s off, most of all where the measured one is near zero.", "The gradient at Ni is less sure than the known error says. In our repeats of gradients over 0.3 × 10²¹ V/m² that passed our other checks, our DFT code's and VASP's sizes differed by over a quarter at 17 of 48 sites of Ni, against 4% of the sites of most other elements.", "At Y, Ni and Si, a coarser mesh of k-points may change the gradient by up to a quarter, or by 0.04 × 10²¹ V/m² where it is small."]}, "run_times": {"this_property": ["Our DFT code, r²SCAN single point with electric field gradients (5 atoms, 4,800 k-points): 56 s on 4 vCPUs (Intel Xeon).", "Our DFT code, r²SCAN single point with electric field gradients on a coarser k-mesh as a check (5 atoms, 2,304 k-points): 20 s on 4 vCPUs (Intel Xeon).", "Our DFT code, r²SCAN single point (5 atoms, 1,125 k-points): 21 s on 4 vCPUs (AMD EPYC).", "Together these used 6.5 vCPU-minutes."]}}